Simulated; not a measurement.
{"step": "CNH2* → CNH* + H*", "face": "CoSi(100)", "about": "Part of a network of reactions for the thermal atomic layer deposition of CoSi on itself. The slab was cut from the crystal at rev-vdW-DF2's lattice (a = 4.419 Å), and is 7.5 Å thick, with its lowest 50% of atoms held and Co and Si outermost. In rev-vdW-DF2 it had the lowest surface energy, by only 1 to 3%, of 29 endings of 6 low-index faces that aren't polar, each in its smallest cell, at chemical potentials midway between those of the film's equilibria with its two neighbouring solids. In rev-vdW-DF2's tests of this slab with Cl, CO and an adatom, a finer k-mesh than the energies' moved an energy of adsorption by up to 0.008 eV (0.5%), a wider cell (where the site was the same) by 0.005 eV (0.3%), and more held layers by 0.01 eV (0.7%), where the percentages are of those energies' mean size. The clean slab has no moment in rev-vdW-DF2, but r²SCAN+rVV10 has a magnetic state that is 20 meV an atom lower, which isn't used.", "method": "Plane-wave PAW DFT in our DFT code. rev-vdW-DF2 made the structures and vibrations, from starts that learned potentials proposed, and r²SCAN+rVV10, optB88-vdW and RPBE are single points on those structures. optB88-vdW is close kin to rev-vdW-DF2, so their agreement shows little, and RPBE has no dispersion, so it binds large fragments too weakly. A star marks what is adsorbed. Each fragment is alone in its cell on a clean face, where a film that grows is crowded and rough. Energies are electronic, with no zero-point energy unless they say so. The slab is Co48Si48, with its lowest 48 atoms held, in a cell of 1.17 nm² by 25 Å, with a dipole correction. Its k-mesh is 2×2 shifted for structures and 3×3 for energies, which are extrapolated from a Gaussian smearing of 0.2 eV. Each energy had a search for lower electronic states. rev-vdW-DF2's also tested for a magnet, and the other methods have spin only where it found one. Wavenumbers are with the slab held still, so by the reduced mass the stretch of a bond to one of its atoms is too low, by up to about half where that atom is much the lighter. Reactants and products are each at their lowest found, and apart, from runs that aren't among those timed here. Atoms count as bonded within 1.22 times the sum of their covalent radii plus 0.1 Å, and hollows of different stacking aren't told apart.", "search": "The learned potential PET-MAD began 18 scans and 40 guesses with the bonds half made, and refined the lowest, which it also tried at 24 other places. Another learned potential climbed from 32 copies of the lowest tops. DFT tried 2 of the lowest paths, and a lower one may exist. Moves between sites and conformers are taken to be faster than the step. One calculator jumped between all these structures, which is the likely cause of any warning on its trajectory's energy.", "known_errors": ["Against 15 barriers of small molecules on Ru, Rh, Ir and NiAl, derived from measurements (three are those of functionals that match molecular beams, one of them RPBE), the mean absolute error was 0.41 eV (46% of the mean size) in rev-vdW-DF2, 0.50 (55%) in r²SCAN+rVV10, 0.35 (39%) in optB88-vdW and 0.16 (18%) in RPBE. On average rev-vdW-DF2 put the 7 from the gas 0.56 eV (77%) too low, the 5 splittings on the surface 0.29 eV (31%) too low and the 3 recombinations 0.28 eV (22%) too high. In rev-vdW-DF2, 29 differences between them of over 0.2 eV (0.87 on average) were 58% off, and 86% had the right sign. So rev-vdW-DF2 missed our pass mark (0.2 eV and 25%, with differences under 50% off and 85% right in sign). RPBE met it. Trends between faces are barely tested. No measured case had a halogen, a precursor or a large ligand, or was on Mo or a silicide.", "A random 162 steps were searched again on PET-MAD alone, about three times as hard and from another seed. In rev-vdW-DF2 its top was over 0.1 eV lower (about 14% of a typical barrier) in 24, and that much higher in 11. Only 10 of the lower ones were converged saddles that lead to the products, and those were at most 0.5 eV lower.", "As a test of the program alone, VASP made r²SCAN+rVV10 single points on the same structures for 1099 steps of smaller fragments without spin. Its barriers differed from our DFT code's by a mean 0.004 eV (0.6% of their mean size), and by at most 0.03."], "outcome": "The top is a saddle that was converged on DFT's forces, with a negative curvature along its mode. DFT relaxations from its two sides gave the structures before and after it. Those could stop at 0.05 eV/Å, so either may be a shelf and no true minimum.", "top_above_the_reactants_eV": {"rev-vdW-DF2": 0.78, "r²SCAN+rVV10": 0.85, "optB88-vdW": 0.82, "RPBE": 0.87, "range": "0.09 eV, 11% of their mean size (0.07 eV without RPBE)"}, "reaction_energy_eV": {"rev-vdW-DF2": -0.14, "r²SCAN+rVV10": -0.18, "optB88-vdW": -0.17, "RPBE": -0.2, "range": "0.06 eV, 35% of their mean size (0.04 eV without RPBE)", "signs": "agree"}, "rates": {"about": "By transition-state theory, at kT/h over the highest in free energy of the top and the two sides, with no tunnelling, diffusion or count of equivalent paths. Where two fragments meet, a constant is per site, and is to be multiplied by both coverages. The adsorbate's atoms vibrate harmonically on a rigid slab, with imaginary modes and those under 50 cm⁻¹ raised to that, which understates the entropy of what is loosely bound.", "°C": [200, 300, 400], "forward": {"rev-vdW-DF2_zero_point_change_to_the_top_eV": -0.24, "rev-vdW-DF2_prefactor_over_the_top_at_300_°C_per_s": "7.2e+12", "log10_rate_constant_per_s": {"rev-vdW-DF2": [7.0, 8.1, 8.9], "r²SCAN+rVV10": [6.2, 7.5, 8.3], "optB88-vdW": [6.6, 7.7, 8.6], "RPBE": [6.0, 7.3, 8.2], "range": [1.0, 0.8, 0.7], "range_without_RPBE": [0.8, 0.6, 0.6]}}, "backward": {"rev-vdW-DF2_zero_point_change_to_the_top_eV": -0.02, "rev-vdW-DF2_prefactor_over_the_top_at_300_°C_per_s": "4.2e+11", "log10_rate_constant_per_s": {"rev-vdW-DF2": [2.1, 3.7, 4.9], "r²SCAN+rVV10": [0.9, 2.8, 4.1], "optB88-vdW": [1.4, 3.2, 4.4], "RPBE": [0.5, 2.4, 3.8], "range": [1.6, 1.3, 1.1], "range_without_RPBE": [1.2, 0.9, 0.8]}}}, "in_rev-vdW-DF2": {"apart": {"CNH2*": "C to 1 Co and 1 Si", "CNH*": "C to 1 Co", "H*": "H to 1 Co and 1 Si"}, "along_the_path": {"before": {"eV_against_the_top_on_the_structures_mesh": -0.31, "parting_N2–H4_Å": 1.04, "bonded": "C to 1 Co"}, "top": {"eV_against_the_top_on_the_structures_mesh": 0.0, "parting_N2–H4_Å": 1.36, "bonded": "C to 1 Co; H to 1 Co"}, "after": {"eV_against_the_top_on_the_structures_mesh": -0.9, "parting_N2–H4_Å": 4.0, "bonded": "C to 1 Co; H to 1 Co and 1 Si"}}, "at_the_top": {"bonds_to_the_slab_Å": {"C1–Co(s)": [1.75], "H4–Co(s)": [1.84]}, "own_bonds_Å": {"C1–N2": 1.25, "N2–H3": 1.02}, "bader_charge_e": -0.2, "bader_charges_e": {"C1": 0.48, "N2": -1.25, "H3": 0.44, "H4": 0.14}, "work_function_eV": {"clean": 4.79, "with_it": 4.34}, "d_band_centre_of_the_bonded_atoms_when_clean_eV": -1.05, "largest_move_of_a_slab_atom_Å": 0.17, "wavenumbers_cm-1": "1237i 100 224 352 401 415 483 640 945 1133 1651 3476", "structure_Å": "C1 0.00 0.00 1.60; N2 0.78 0.76 2.22; H3 0.88 0.89 3.23; H4 1.56 1.53 1.42; Co(s) -0.61 -0.60 0.08; Co(s) 2.35 2.45 0.04"}}, "run_times": ["a search for a fragment's poses with the learned potential PET-MAD (100 atoms): 234 s on 16 vCPUs (AMD EPYC).", "a search for a step's saddles with the learned potential PET-MAD (100 atoms): 1,149 s on 16 vCPUs (AMD EPYC).", "rev-vdW-DF2 search for a saddle and its ends in our DFT code, with the learned potential PET-MAD choosing the steps (100 atoms): 913 s on 16 vCPUs (AMD EPYC).", "rev-vdW-DF2 relaxation of a slab in our DFT code (96 atoms): 26 s on 16 vCPUs (AMD EPYC).", "rev-vdW-DF2 single point on a slab in our DFT code, with a search for lower electronic states, 3 runs (96 to 100 atoms): 18 to 712 s each on 16 vCPUs (AMD EPYC).", "r²SCAN+rVV10 single point on a slab in our DFT code, with a search for lower electronic states, 2 runs (96 to 100 atoms): 173 to 214 s each on 16 vCPUs (AMD EPYC).", "optB88-vdW single point on a slab in our DFT code, with a search for lower electronic states, 2 runs (96 to 100 atoms): 42 to 72 s each on 16 vCPUs (AMD EPYC).", "RPBE single point on a slab in our DFT code, with a search for lower electronic states, 2 runs (96 to 100 atoms): 36 to 56 s each on 16 vCPUs (AMD EPYC).", "searches for saddles and their ends with a learned potential, and not DFT (100 atoms): 17 s on one shared H100.", "rev-vdW-DF2 force constants of an adsorbate by finite differences in our DFT code (100 atoms): 478 s on 16 vCPUs (AMD EPYC)."]}